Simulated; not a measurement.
{"material": "A free film of polar orthorhombic (Pmn2₁) HfO2 with (110) faces, 5 layers of cations thick, at its crystal's own lattice, with 2 × (O replaced by NH) on each face of the cell", "series": ["A free film of polar orthorhombic (Pmn2₁) HfO2 with (110) faces, 5 layers of cations thick, at its crystal's own lattice, with both faces ended alike. What changes is the ending.", "A free film of HfO2 with faces that come from the fluorite cube's {111}, 5 layers of cations thick, at its crystal's own lattice, with 2 × (O replaced by NH) on each face of the cell. What changes is the phase and its face."], "method": "Plane-wave PAW DFT in VASP 6.6.1, with static nuclei and a 600 eV cutoff, on a neutral periodic film of Hf20O36N4H4 with 14 Å of vacuum and a dipole correction. It was cut from the crystal's r²SCAN+rVV10 structure (indexed on a cell of 3.406, 5.131 and 3.787 Å at 90.0°, 90.0° and 90.0°), with a face of 7.230 × 7.230 Å at 63.2°. Energies are on a 1×2 k-mesh that is shifted off Γ. Levels are on a 2×2 one with Γ, which can miss a band's edge, and so are HSE06's energies, as differences from r²SCAN+rVV10's. One-shot HSE06 is HSE06's energy and levels on r²SCAN+rVV10's orbitals, without self-consistency. There is no vibrational energy, substrate or electrode. The learned potential PET-MAD, with an electrostatic term of ours, relaxed 540 arrangements of a face on 1 cut of the crystal, with the inside held, and then 48 whole films. With its steps, r²SCAN+rVV10 relaxed 6 structures, and this is the lowest that keeps the phase. The others ended +0.00, +0.01, +0.01, +0.02 and +0.21 eV from it. No larger cell was searched, and no other phase unless the film fell into it. Every atom was free, with no symmetry. The other functionals' values are single points on that structure and on its crystal's. By our own marks, a film keeps its phase if at most a twentieth of its middle layers' bonds break, as few are new, and as vectors they lie within 0.35 Å of the crystal's on average. A bond that moves by over 1.2 Å counts as broken.", "known_errors": ["We have no measured energy for this sort of ending.", "The crystals' ionisation energies in HSE06, one-shot or self-consistent, against 9 from photoemission on oxides and GaN: 7% off on average (our mark is 10%), and 3 are too large in size; the changes between them are 71% off (mark 50%), and 24 of 27 go the right way. This missed our marks.", "A search with twice the effort, from another seed, found a lower form, by over 0.02 J/m², in 3 of 34 films with an ending or moved ions that keep their phase. The largest gain was 0.09 J/m², or 8% of their mean surface energy.", "The records give the forms so found, but a film with no such start may have missed as much.", "With hydrogen on the faces, the levels depend on which of several nearly tied arrangements is lowest. In 33 of our first 94 watered films with several forms, those within 0.1 eV of each other differed by over 0.5 eV in the vacuum's step, and by up to 1.9 eV, or 30% of an ionisation energy.", "In PBEsol, Quantum ESPRESSO's energies for each area differ from VASP's by 1.1% on average, in 82 of our bare films.", "On average over the 348 of our bare HfO2 films that had both, one-shot HSE06 differs from self-consistent HSE06 by 0.3% in the energy for each area, +0.05 eV (+0.6%) in the ionisation energy and +0.13 eV (+2.5%) in the gap.", "Another code, our DFT code, with its own PAW files, puts the polar, antipolar and tetragonal crystals' r²SCAN+rVV10 energies over the monoclinic's within 2.1 meV per cation of VASP's, and within 3.5%."], "thickness_at_the_crystal's_density_nm": 1.42, "r²SCAN+rVV10_phase": "Of the 56 bonds that its middle has as cut, it has broken 0, and it has made 0 new. As vectors they lie 0.03 Å from the crystal's. The coordination there is 6.7. So it keeps its phase.", "energies": {"about": "The film's energy over that of its crystal and the gases, for the area of its two faces, so it's their mean. The cell takes up 4 NH3 and gives off 4 H2O, as free molecules at 0 K.", "surface_energy_J_per_m2": {"r²SCAN+rVV10": 2.387, "r²SCAN": 2.162, "PBEsol": 1.987, "LDA": 2.235, "one-shot HSE06": 1.97, "spread_as_percent_of_the_main_value": 17}, "the_compound's_usual_phase": "monoclinic (P2₁/c)", "the_film's_energy_over_that_phase's_crystal_and_the_gases_meV_per_cation": {"r²SCAN+rVV10": 805.0, "r²SCAN": 754.5, "PBEsol": 693.5, "LDA": 751.6, "one-shot HSE06": 709.9}, "its_own_crystal's_part_of_that_meV_per_cation": {"r²SCAN+rVV10": 109.9, "r²SCAN": 125.0, "PBEsol": 115.1, "LDA": 101.0, "one-shot HSE06": 136.2}, "coverage": "4.29 × (O replaced by NH) per nm²", "energy_of_the_change_from_the_bare_film_eV": {"for": "each (O replaced by NH)", "r²SCAN+rVV10": 1.06, "r²SCAN": 1.091, "PBEsol": 0.946, "LDA": 0.954, "one-shot HSE06": 0.989, "methods_agree_on_the_sign": "yes"}}, "r²SCAN+rVV10_stress": {"about": "The film's stress beyond its crystal's, as the mean of its two faces. It's positive where a face would shrink, and x is along the cell's first axis.", "surface_stress_N_per_m": {"xx": 3.84, "yy": 3.49, "xy": 0.32}}, "r²SCAN+rVV10_polarisation": {"cations'_mean_shift_against_the_anions_along_x_y_and_the_normal_A": {"in_the_crystal": [0.164, -0.267, 0.0], "in_the_film's_middle": [0.166, -0.27, 0.0]}, "about_that_shift": "The film's is the crystal's, plus the mean change in each middle cation's offset from the centre of the 8 anions that are its nearest in the unstrained crystal. ", "that_shift_in_the_middle_along_the_crystal's_as_percent_of_it": 101}, "levels_eV": {"the_top's_vacuum_over_the_bottom's": {"r²SCAN+rVV10": -0.01, "r²SCAN": -0.01, "PBEsol": -0.01, "LDA": -0.01}, "about_the_edges": "Against the vacuum beside each face. The film's own edges are its last filled and first empty levels, wherever in the film they lie. The crystal's edges are those of the bulk, placed by the mean potential at the middle layers' cations, so they leave out surface states and confinement.", "the_film's_own_edges": {"r²SCAN+rVV10": {"top": {"ionisation_energy": 5.74, "electron_affinity": 1.88}, "bottom": {"ionisation_energy": 5.75, "electron_affinity": 1.89}, "gap": 3.86}, "one-shot HSE06": {"top": {"ionisation_energy": 6.39, "electron_affinity": 1.41}, "bottom": {"ionisation_energy": 6.4, "electron_affinity": 1.42}, "gap": 4.97}}, "the_crystal's_edges": {"r²SCAN+rVV10": {"top": {"ionisation_energy": 6.22, "electron_affinity": 1.95}, "bottom": {"ionisation_energy": 6.23, "electron_affinity": 1.96}, "gap": 4.27}, "one-shot HSE06": {"top": {"ionisation_energy": 6.98, "electron_affinity": 1.47}, "bottom": {"ionisation_energy": 6.98, "electron_affinity": 1.47}, "gap": 5.51}}, "change_in_the_crystal's_ionisation_energy_from_the_bare_film_as_the_faces'_mean": {"r²SCAN+rVV10": -0.95, "one-shot HSE06": -0.96, "methods_agree_on_the_sign": "yes"}}, "r²SCAN+rVV10_structure": {"about": "Coordinations are Hoppe's effective ones, with their weighted bond lengths. An anion's charge is Bader's, with its hydrogens'. A face's anions are those down to 1.2 Å under its outer layer of cations.", "space_group_within_0.05_A": "P1", "its_cut_leaves_two_like_faces": true, "the_crystal": {"coordination": 6.7, "bond_A": 2.128, "bader_charge_e": 2.66, "anions": ["4 O on 3 cations at 2.09 Å, -1.32 e", "4 O on 4 cations at 2.19 Å, -1.34 e"]}, "layers_of_cations_from_the_top": {"coordination": [5.6, 6.8, 6.7, 6.8, 5.6], "bond_A": [2.126, 2.13, 2.128, 2.129, 2.126], "bader_charge_e": [2.58, 2.65, 2.66, 2.65, 2.58]}, "spacings_between_them_A": [2.767, 2.842, 2.843, 2.767], "their_changes_from_the_crystal's_percent": [-2.5, 0.2, 0.2, -2.5], "each_face's_anions_and_any_foreign_ones_inside": {"top": ["1 N on 4 cations at 2.10 Å, -1.67 e", "1 NH2 on 2 cations at 2.37 Å, -0.67 e", "1 O on 2 cations at 2.04 Å, -1.31 e", "4 O on 3 cations at 2.15 Å, -1.34 e", "1 O on 4 cations at 2.21 Å, -1.35 e"], "bottom": ["1 N on 4 cations at 2.10 Å, -1.67 e", "1 NH2 on 2 cations at 2.37 Å, -0.67 e", "1 O on 2 cations at 2.04 Å, -1.31 e", "4 O on 3 cations at 2.15 Å, -1.34 e", "1 O on 4 cations at 2.21 Å, -1.35 e"]}, "cell_A": [[7.23, 0.0, 0.0], [3.262, 6.452, 0.0], [0.0, 0.0, 29.2]], "fractional_positions": {"H": "0.4524 0.4760 0.7607; 0.2043 0.5866 0.7601; 0.8817 0.7632 0.2399; 0.9923 0.5152 0.2393", "N": "0.3293 0.5338 0.7387; 0.1234 0.1049 0.6732; 0.3632 0.8445 0.3269; 0.9344 0.6383 0.2613", "O": "0.8517 0.0151 0.7237; 0.9582 0.4730 0.7169; 0.4697 0.9701 0.7161; 0.6117 0.6017 0.6754; 0.0942 0.7001 0.6651; 0.5620 0.2419 0.6637; 0.7080 0.8519 0.6302; 0.2050 0.3509 0.6246; 0.8211 0.3156 0.6160; 0.3267 0.8066 0.6158; 0.9584 0.9525 0.5789; 0.4602 0.4513 0.5772; 0.4308 0.0596 0.5670; 0.9194 0.5787 0.5661; 0.0487 0.2000 0.5310; 0.5505 0.6952 0.5307; 0.6692 0.1616 0.5196; 0.1693 0.6632 0.5186; 0.3071 0.2983 0.4810; 0.8040 0.7992 0.4808; 0.2688 0.9197 0.4693; 0.7720 0.4172 0.4690; 0.8904 0.0483 0.4341; 0.4071 0.5377 0.4327; 0.0171 0.5076 0.4229; 0.5153 0.0100 0.4209; 0.6616 0.6413 0.3842; 0.1525 0.1468 0.3840; 0.1162 0.7643 0.3753; 0.6171 0.2590 0.3699; 0.2265 0.4060 0.3365; 0.7675 0.8739 0.3348; 0.8665 0.3562 0.3246; 0.4979 0.4982 0.2839; 0.9953 0.0098 0.2831; 0.4526 0.1168 0.2762", "Hf": "0.7869 0.7939 0.6966; 0.2777 0.2869 0.6921; 0.8223 0.2780 0.6902; 0.3081 0.7975 0.6895; 0.1419 0.1200 0.5989; 0.6430 0.6260 0.5982; 0.6442 0.1387 0.5965; 0.1496 0.6348 0.5957; 0.9855 0.9748 0.5014; 0.4877 0.4712 0.5011; 0.4947 0.9812 0.4988; 0.9952 0.4818 0.4988; 0.8332 0.8186 0.4043; 0.3294 0.3234 0.4035; 0.8423 0.3248 0.4016; 0.3479 0.8262 0.4012; 0.6706 0.6597 0.3105; 0.1904 0.1456 0.3098; 0.1811 0.6905 0.3079; 0.6743 0.1808 0.3033"}}, "run_times": ["a crystal's r²SCAN+rVV10 relaxation in VASP, with steps from PET-MAD (12 atoms): 437 s on 8 vCPUs (AMD EPYC).", "a search of the faces with the learned potential PET-MAD, 5 runs (60 to 64 atoms): 165 to 486 s each on 16 vCPUs (AMD EPYC, Intel Xeon).", "a film's r²SCAN+rVV10 relaxation in VASP, with steps from PET-MAD, 9 runs (60 to 64 atoms): 568 to 937 s each on 16 vCPUs (AMD EPYC, Intel Xeon).", "relaxations with the learned potential PET-MAD, 2 runs (60 to 64 atoms): 29 to 41 s each on 8 vCPUs (AMD EPYC).", "a film's single points in VASP, in r²SCAN+rVV10, r²SCAN, PBEsol and the LDA, with Bader's charges by critic2, 2 runs (60 to 64 atoms): 780 to 1,162 s each on 16 vCPUs (AMD EPYC, Intel Xeon).", "a film's one-shot HSE06 single point in VASP, after one in r²SCAN+rVV10, 2 runs (60 to 64 atoms): 1,314 to 1,463 s each on 16 vCPUs (AMD EPYC).", "a crystal's single points in VASP, in r²SCAN+rVV10, r²SCAN, PBEsol and the LDA, with Bader's charges by critic2, 2 runs (12 atoms): 237 to 302 s each on 8 vCPUs (AMD EPYC).", "a crystal's one-shot HSE06 single point in VASP, after one in r²SCAN+rVV10, 3 runs (12 atoms): 135 to 234 s each on 8 vCPUs (AMD EPYC).", "a crystal's r²SCAN+rVV10 relaxation in VASP, with steps from PET-MAD (12 atoms): 473 s on 16 vCPUs (AMD EPYC).", "a crystal's single points in VASP, in r²SCAN+rVV10, r²SCAN, PBEsol and the LDA, with Bader's charges by critic2 (12 atoms): 176 s on 16 vCPUs (AMD EPYC).", "a molecule's r²SCAN+rVV10 relaxation in VASP, and its single points in the other functionals, 2 runs (3 to 4 atoms): 344 to 457 s each on 16 vCPUs (AMD EPYC, Intel Xeon)."]}